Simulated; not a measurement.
{"formula": "Sr2RhAuIn4", "space_group": "Amm2", "property": "optical response and colour of a metal", "method": {"name": "r²SCAN", "program": "dft", "known_error": "In our tests on 21 metals, its reflectance near 633 nm missed the measured one by 4 percentage points in the median, but by 19 to 28 in copper, TiN and AuAl₂, and in an earlier test by 38 in VN."}, "notes": ["The spectrum is that of independent particles, without local fields or spin–orbit coupling. The free electrons' damping isn't calculated, but taken as 0.1 eV. The transitions between bands are smeared by 0.1 eV, and their lifetimes, which would smooth peaks and dips, are left out.", "A reflectance is a flat surface's at normal incidence, and the colour is that of its mirror reflection in daylight. They and ε are means over polarisations. The film is free-standing and has that mean ε, and the sunlight is AM1.5G. The sphere is far smaller than the wavelength, and a value for a range is a mean over photon energy. The dip is the lowest clear local minimum from 390 to 750 nm, and its place is only rough.", "The lowest plasmon is taken as the first energy at which ε₁ rises through zero with an ε₂ under 2, or under 5 if that zero is sharp. The strongest peak of energy loss can lie far higher. Over 8 eV ε₁ often grazes zero, so the plasmon can be many eV wide, and another zero could have counted. Its energy hasn't been tested against measurement."], "values": {"unscreened_plasma_energy_of_free_electrons_eV": 3.91, "least_unscreened_plasma_energy_over_polarisations_eV": 3.23, "polarisation_of_plasmon_and_onset": "along a", "lowest_plasmon_eV": 11.1, "interband_onset_eV": null, "reflectance_percent": {"450 nm": 53, "550 nm": 49, "633 nm": 51, "650 nm": 51}, "permittivity_at_633_nm": {"ε1": -0.86, "ε2": 16}, "dip_in_reflectance": {"wavelength_nm": 570, "reflectance_percent": 49}, "interband_ε2": {"0.5 eV": 62, "0.75 eV": 36, "1 eV": 27, "1.25 eV": 26, "1.5 eV": 17, "2 eV": 16, "3 eV": 13, "5 eV": 4.1}, "plasmonic_quality_−ε1/ε2_at_633_nm": 0.05, "colour_CIELAB": {"L*": 76, "a*": 2, "b*": -3, "C*": 4}, "sunlight_absorbed_by_an_opaque_piece_percent": 41, "daylight_through_a_10_nm_film_percent": 28, "width_of_hyperbolic_range_eV": 0.0, "absorption_of_a_small_sphere_in_water_um2_per_um3": {"400 to 700 nm": 17, "700 to 1350 nm": 6.6}, "mean_interband_ε2_from_800_to_2500_nm": 31}, "structure": {"cell": {"a": 7.982, "b": 4.512, "c": 11.101}, "sites": [["Sr", "2a", 0, 0, 0], ["Sr", "2b", 0.5, 0, 0.1197], ["Rh", "2a", 0, 0, 0.2756], ["Au", "2b", 0.5, 0, 0.8361], ["In", "4c", 0.1884, 0, 0.7116], ["In", "4c", 0.2954, 0, 0.4057]], "relaxed_in": "r²SCAN", "starting_structure": "a calculated one from the Open Quantum Materials Database"}, "ground_state": {"method": "r²SCAN", "program": "dft", "energy_above_hull_meV_per_atom": 17, "magnetic_order": "none"}, "notes_on_the_results": {"notes": ["The free electrons' plasma energy is 3.91 eV (4.2 along a, 4.2 along b and 3.2 along c). The plasmon is given for light polarised along a, where the crystal conducts best. That polarisation's ε₁ first rises through zero at 2.07 eV, but with an ε₂ of 13 that is too damped to count as a plasmon. The lowest zero that is sharp, or has little loss, is the plasmon at 11.10 eV.", "For light polarised along a, the ε₂ of the transitions between bands is already over 1 at 0.3 eV, the lowest energy that is looked at, so no onset is given. A clear window, in which it stays under 1 just above the plasmon, is looked for only where the plasmon lies under 5 eV.", "At 633 nm, depending on the polarisation, it reflects 48% along a, 50% along b and 55% along c, a contrast of 7 points.", "The absorption of a small sphere of it in water has no strong, clear peak between 0.5 and 5 eV, but rises to 118 μm² per μm³ by 5 eV. The sphere's plasmon needs ε₁ near −3.5 and a small ε₂.", "From 6.02 eV to 6.77 eV, ε₁ is negative for one polarisation and positive for another, and that is the widest of several such stretches. But to count as hyperbolic it has to be larger in size than ε₂ in both, and no such range is 0.05 eV wide. Within that stretch it comes nearest at 6.44 eV, where ε is −1.5 + 2.7i along a, −1.7 + 3.4i along b and 0.38 + 3.5i along c."]}, "run_times": {"this_property": ["r²SCAN single point with independent-particle optics (8 atoms, 288 k-points, 144-point k-mesh for the optics, 127 bands, k·p interpolation between the k-points): 2.0 min on 4 vCPUs (AMD EPYC)."]}}